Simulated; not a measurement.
{"formula": "Hf2Ge0.5Ni0.5", "space_group": "I4/mcm", "property": "random alloy", "of": {"alloy": "Hf2Ge1-xNix", "x": 0.5}, "method": {"name": "r²SCAN on a special quasirandom cell of 60 atoms, at 0 K and without the entropy of mixing", "program": "The DFT code, and icet 4.0 for the arrangement", "known_error": "We have no test on such alloys, and in our tests on eight alloys of two metals, the mixing energy missed the measured or fitted one by 17 meV per atom on average, and by 48 in Cu–Au."}, "notes": ["The distances are means over each shared site's 10 nearest atoms."], "caution": "Some of these results are doubtful; see the notes after them.", "values": {"mixing_energy_meV_per_atom": 38.9, "interaction_parameter_eV_per_shared_site": 0.467, "formation_energy_eV_per_atom": -0.48, "net_spin_moment_μB_per_atom": 0.0, "density_g_per_cm3": 12.58, "volume_Å3_per_atom": 18.59, "volume_above_vegards_law_percent": 0.8, "mean_nearest_neighbour_distances_Å": {"Hf–Ge": 2.8, "Hf–Ni": 2.76, "Ge–Ge": 2.75, "Ge–Ni": 2.62, "Ni–Ni": 2.54}}, "structure": {"cell": {"a": 6.508, "c": 5.267}, "sites": [["Hf", "8h", 0.1591, 0.6591, 0], [{"Ge": 0.5, "Ni": 0.5}, "4a", 0, 0, 0.25]], "relaxed_in": "r²SCAN", "starting_structure": "one between the relaxed Hf2Ge and Hf2Ni, both begun in the structure of Hf2Ge, which is a calculated one from the Materials Project"}, "ground_state": {"method": "r²SCAN", "program": "dft", "energy_above_hull_meV_per_atom": 45}, "notes_on_the_results": {"notes": ["Among measured and predicted phases the hull is of Hf2Ge (I4/mcm), HfNi (Cmcm) and Hf, and lies 6 meV per atom below the end members in this structure, from which the mixing energy is taken.", "The mixing energy takes the end members on their usual meshes, and would be 39.5 meV per atom with them on the cell's own k-points. In our tests on small cells of metals, the k-points left errors of up to 4 meV per atom in the mixing energy.", "Neither end member was found to have moments, and the cell was started with parallel spins on Ni. Another cell, which was started without spin, gave a mixing energy of 38.9 meV per atom, at x = 0.5. No other start was tried, so a lower state may exist.", "The cell ended with next to no moment.", "The structure is the supercell's average, in Hf2Ge's symmetry, and the atoms lie up to 0.12 Å from its sites. A learned potential took the relaxation's first steps, and DFT finished it.", "The formation energy is relative to hcp Hf, diamond Ge and ferromagnetic fcc Ni."]}, "run_times": {"this_property": ["r²SCAN single point, 5 runs (6 atoms): from 4 s (96 k-points, spin-polarised) to 35 s (768 k-points) on 4 vCPUs, summing to 60 s.", "r²SCAN relaxation (6 atoms, 7×7×7 k-mesh, 5 steps): 7 s on 4 vCPUs (Intel Xeon 6975P-C).", "r²SCAN relaxation (6 atoms, 768 k-points, 4 steps): 7 s on 16 vCPUs (AMD EPYC).", "r²SCAN single point with band energies (6 atoms, 360 k-points, bands at 216 k-points): 22 s on 4 vCPUs (Intel Xeon Platinum 8259CL).", "r²SCAN single point with density of states (6 atoms, 6×6×6 k-mesh, 12×12×12 k-mesh for the density of states): 20 s on 4 vCPUs (Intel Xeon Platinum 8488C).", "r²SCAN+SOC single point with density of states (6 atoms, 6×6×6 k-mesh, 12×12×12 k-mesh for the density of states): 34 s on 4 vCPUs (AMD EPYC).", "The learned potential PET-OMat, first guess at the structure, which DFT may not use (6 atoms): 11 s on 4 vCPUs (AMD EPYC).", "r²SCAN single point, 13 runs: from 6 s (6 atoms, 288 k-points, light settings) to 47 s (6 atoms, 1,000 k-points) on 4 vCPUs (AMD EPYC), summing to 3.8 min.", "r²SCAN single point, 3 runs: from 32 s (6 atoms, 1,000 k-points) to 9.3 min (60 atoms, 100 k-points) on 16 vCPUs (AMD EPYC), summing to 19 min.", "r²SCAN relaxation (6 atoms, 320 k-points, 6 steps): 17 s on 4 vCPUs (AMD EPYC).", "r²SCAN relaxation (60 atoms, 48 k-points, 5 steps): 7.9 min on 16 vCPUs (AMD EPYC).", "r²SCAN relaxation, 2 runs (60 atoms, 48 k-points, spin-polarised, 5 steps): 15 to 16 min each on 32 vCPUs (AMD EPYC).", "r²SCAN single point with band energies (6 atoms, 432 k-points, bands at 216 k-points): 17 s on 4 vCPUs (AMD EPYC).", "The learned potential PET-OMat, relaxations of the shaken end members, with the choice of their supercell (60 atoms): 22 s on 4 vCPUs (AMD EPYC).", "icet and the learned potential PET-OMat, search for a special quasirandom structure, and its relaxation to start DFT from (60 atoms): 28 s on 4 vCPUs (AMD EPYC).", "Together these used 24 vCPU-hours.", "Of these, the runs added for a random alloy's supercell (methods run: r²SCAN, a learned potential) used 24 vCPU-hours.", "A calculation may also rest on runs that weren't added for it.", "Its runs, timed or not, include those on its pure end members."]}}